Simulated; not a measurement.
{"formula": "Ag3RuO4", "space_group": "P4_122", "property": "Bader charges", "method": {"name": "r²SCAN, with Bader's analysis of the density", "program": "our DFT code", "known_error": "In our tests on over 100 crystals, our DFT code's and VASP's mean charges of an element differed by 0.01 e in the median, and by about 0.3 e at most, in perchlorates, where our DFT code's match a calculation with all the electrons."}, "notes": ["Sites are numbered by element in the order of the structure's list, and are given only where an element's atoms differ by 0.05 e or more.", "A Bader charge is not an oxidation state: in a salt it's usually smaller, and in an alloy it also counts how the atoms share the space.", "Our own script averages the atoms' charges, and gives any maximum of the density on a bond between two like atoms of a non-metal or metalloid to those atoms.", "The remaining notes are on the crystal's structure and ground state.", "r²SCAN can choose the wrong magnetic order, or give one to a crystal that really has none."], "caution": "The crystal's structure or ground state is in some doubt; see the notes after the results.", "values": {"mean_charges_e": {"Ag": 0.64, "Ru": 2.07, "O": -1.0}, "charges_of_unlike_sites_e": {"Ag1": 0.64, "Ag2": 0.58, "Ag3": 0.7}, "mean_basin_volumes_Å3": {"Ag": 17.7, "Ru": 9.9, "O": 11.0}}, "structure": {"cell": {"a": 7.138, "c": 8.384}, "sites": [["Ag", "4a", 0, 0.1888, 0], ["Ag", "4a", 0, 0.743, 0], ["Ag", "4b", 0.5, 0.7996, 0], ["Ru", "4b", 0.5, 0.2844, 0], ["O", "8d", 0.0967, 0.3077, 0.7369], ["O", "8d", 0.3063, 0.486, 0.9829]], "relaxed_in": "r²SCAN", "starting_structure": "a measured one from the Crystallography Open Database"}, "ground_state": {"method": "r²SCAN", "program": "our DFT code", "energy_above_hull_meV_per_atom": 16, "magnetic_order": "antiferromagnetic"}, "notes_on_the_results": {"notes": ["The remaining notes are on the crystal's structure and ground state.", "Without a U, the gap in r²SCAN of a compound with moments on an open d shell can be several times too narrow.", "The ground state leaves out spin–orbit coupling, which is strong on Ru, and can change or remove the moments, and with them the order and any gap."]}, "run_times": {"this_property": ["Our DFT code, r²SCAN single point with Bader charges (64 atoms, 48 k-points, spin-polarised): 4.1 min on 16 vCPUs (AMD EPYC)."]}}